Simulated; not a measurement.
{"formula": "MnFeP2", "space_group": "Pmc2_1", "property": "Bader charges", "method": {"name": "r²SCAN, with Bader's analysis of the density", "program": "our DFT code", "known_error": "In our tests on over 100 crystals, our DFT code's and VASP's mean charges of an element differed by 0.01 e in the median, and by about 0.3 e at most, in perchlorates, where our DFT code's match a calculation with all the electrons."}, "notes": ["Sites are numbered by element in the order of the structure's list, and are given only where an element's atoms differ by 0.05 e or more.", "A Bader charge is not an oxidation state: in a salt it's usually smaller, and in an alloy it also counts how the atoms share the space.", "Our own script averages the atoms' charges, and gives any maximum of the density on a bond between two like atoms of a non-metal or metalloid to those atoms.", "Electrons between the atoms, as in an electride, count as an atom's unless the density has a maximum there.", "The remaining notes are on the crystal's structure and ground state.", "r²SCAN puts the magnetic metals Cr, Fe and Co too low in energy beside many of their compounds, so one that has been made can seem unstable, most of all where that element is among its competing phases.", "r²SCAN can give a metal moments that are too large, or that the real one lacks, and can choose the wrong order."], "structure": {"cell": {"a": 3.168, "b": 5.792, "c": 5.163}, "sites": [["Mn", "2a", 0, 0.0458, 0], ["Fe", "2b", 0.5, 0.4452, -0.0047], ["P", "2a", 0, 0.3271, 0.6898], ["P", "2b", 0.5, 0.1858, 0.3104]], "relaxed_in": "r²SCAN", "starting_structure": "a calculated one from the Materials Project"}, "values": {"mean_charges_e": {"Mn": 0.7, "Fe": 0.43, "P": -0.57}, "charges_of_unlike_sites_e": {"P1": -0.54, "P2": -0.6}, "mean_basin_volumes_Å3": {"Mn": 9.3, "Fe": 9.5, "P": 14.3}}, "ground_state": {"method": "r²SCAN", "program": "our DFT code", "energy_above_hull_meV_per_atom": 4, "magnetic_order": "antiferromagnetic"}, "run_times": {"this_property": ["Our DFT code, r²SCAN single point with Bader charges (16 atoms, 462 k-points, spin-polarised): 66 s on 16 vCPUs (AMD EPYC)."]}}